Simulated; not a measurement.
{"formula": "MgFeScO4", "space_group": "Imma", "property": "magnetic ordering temperature, exchange couplings and magnons", "method": {"name": "r²SCAN+U (U = 2.5 eV on Fe) fit to collinear orders' energies, with a classical Monte Carlo", "program": "The DFT code and UppASD 6.0.2", "known_error": "On oxides and fluorides with a U it was mostly too low, and came within a quarter of the measured ordering temperature for 7 of 9 in our first test but only 1 of 11 in a second, where it gave 0.1 to 2 times the measured one, and it was far too high for a ferromagnetic iodide."}, "notes": ["The couplings are from the energies of collinear orders, with the relaxed crystal held. 15 runs were made, in cells of up to 28 atoms. The k-meshes have 32 to 64 points.", "The magnons are from linear spin-wave theory without anisotropy.", "The Curie–Weiss temperature is much rougher than an ordering temperature, and can have the wrong sign where couplings compete.", "A coupling's neighbours are the number of such pairs that an atom of its first site has, on average.", "With the same couplings, quantum spins S would have mean-field and Curie–Weiss temperatures (S + 1)/S times as large as these classical ones.", "With a U the couplings and magnons may still be too strong. Classical spins order too low, which can hide that in the temperature.", "The remaining notes are on the crystal's structure and ground state.", "In our tests on oxides, the gap in r²SCAN with a U missed measured ones by 0.5 eV on average, and was about as often too wide as too narrow.", "r²SCAN+U can choose the wrong magnetic order, or give one to a crystal that really has none."], "caution": "Some of these results are doubtful; see the notes after them.", "structure": {"cell": {"a": 5.992, "b": 6.113, "c": 8.516}, "sites": [["Mg", "4c", 0.25, 0.25, 0.25], ["Fe", "4e", 0, 0.25, 0.6292], ["Sc", "4a", 0, 0, 0], ["O", "8h", 0, 0.0095, 0.2456], ["O", "8i", 0.2401, 0.25, 0.0045]], "relaxed_in": "r²SCAN+U (U = 2.5 eV on Fe)", "starting_structure": "a calculated one from the Alexandria database"}, "values": {"neel_temperature_K": 22, "mean_field_temperature_K": 33, "curie_weiss_temperature_K": -72, "model_keeps_the_order": true, "magnon_bandwidth_meV": 5.4, "fastest_magnon_speed_km_per_s": 3.4, "slowest_magnon_speed_km_per_s": 0.85, "mean_spins_with_what_they_induce_μB": {"Fe": 5.0}, "chief_couplings": [{"pair": "Fe–Fe", "distance_Å": 3.63, "neighbours": 2, "spins": "parallel", "J_meV": -0.24}, {"pair": "Fe–Fe", "distance_Å": 3.77, "neighbours": 2, "spins": "opposed", "J_meV": -0.58}, {"pair": "Fe–Fe", "distance_Å": 5.99, "neighbours": 2, "spins": "parallel", "J_meV": -0.92}, {"pair": "Fe–Fe", "distance_Å": 6.04, "neighbours": 8, "spins": "opposed", "J_meV": -1.18}, {"pair": "Fe–Fe", "distance_Å": 6.11, "neighbours": 2, "spins": "parallel", "J_meV": -1.34}, {"pair": "Fe–Fe", "distance_Å": 7.02, "neighbours": 2, "spins": "opposed", "J_meV": -1.48}]}, "ground_state": {"method": "r²SCAN+U", "program": "dft", "energy_above_hull_meV_per_atom": 48, "magnetic_order": "antiferromagnetic"}, "notes_on_the_results": {"notes": ["They are fitted to E = −Σ J e·e over pairs of unit vectors, so a positive J favours parallel spins. There are 7 couplings, out to 7.1 Å, which take in those of longer bonds. Of the couplings, 1 is too small to tell from none, and taken as none. The fit has no separate term for 2 bonds within that reach, the shortest at 7.08 Å, so their couplings are either missing or taken in by others. The fit misses the energies by 0.03 meV per spin, where those energies span 14 meV per spin.", "All of one atom's couplings add up to: Fe +8.57 meV. In such a sum each counts as positive where it favours this order. In the model, parallel spins lie 14 meV per spin above this order, with the structure held.", "In the model this order is stable against every small turn, so no spiral, canting or other order lies lower.", "Couplings that oppose this order cancel 37% of those that favour it. The Monte Carlo's figure is sensitive to errors in that share."]}, "run_times": {"this_property": ["r²SCAN+U single point, 6 runs (spin-polarised): from 16 s (14 atoms, 4×4×4 k-mesh) to 48 s (28 atoms, 36 k-points) on 4 vCPUs (AMD EPYC), summing to 2.8 min.", "r²SCAN+U single point, 9 runs (28 atoms, 32 k-points, spin-polarised): 6 to 23 s each on 16 vCPUs (AMD EPYC), summing to 1.9 min.", "UppASD, classical Heisenberg Monte Carlo temperature scan with the model's ground state and spin waves (4 spins and 36 couplings per cell, supercells of some thousands of spins): 33 s on 16 vCPUs (AMD EPYC).", "Together these used 50 vCPU-minutes."]}}